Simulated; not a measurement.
{"formula": "RuSbAs", "space_group": "Pmn2_1", "property": "surface energy and band edges", "of": {"face": "(0 1 0)", "termination": "Sb, with Ru at 0.97 Å beneath it as cut"}, "method": {"name": "r²SCAN on a slab, with HSE06 for the band edges that are marked so", "program": "dft", "known_error": "In our tests on ten faces, ionisation energies were on average 0.4 eV off in HSE06 and 0.8 in r²SCAN, and up to 1.1 and 1.7 too low (MgO), and seven faces' affinities 0.3 and 0.4 eV off on average, and up to 0.9 and 1.2; the surface energy is untested."}, "notes": ["The band edges given are the crystal's own.", "The surface stress is rough: in our test on one face of a metal, it went from 0.8 to 1.9 N/m with the mesh and the thickness.", "The cut breaks 11.3 Ru–Sb (2.64 Å) bonds per nm², for the two new faces together.", "The slab is bare and stoichiometric. A learned potential (PET-OMat) chose its cut and starting positions, from which r²SCAN relaxed it, with its middle held. A reconstruction may have been missed.", "The values leave out spin–orbit coupling."], "caution": "Some of these results are doubtful; see the notes after them.", "values": {"surface_energy_J_per_m2": 1.21, "ionisation_energy_eV": 5.03, "electron_affinity_eV": 4.86, "ionisation_energy_hse06_eV": 5.33, "electron_affinity_hse06_eV": 4.69, "work_function_eV": 4.79, "gap_at_face_eV": 0.0, "tensile_surface_stress_averaged_over_directions_N_per_m": 1.4, "outer_atoms_move_out_from_slab_middle_A": {"Sb": 0.09}}, "structure": {"cell": {"a": 3.114, "b": 6.466, "c": 5.705}, "sites": [["Ru", "2a", 0, 0.2333, 0], ["Sb", "2a", 0, 0.616, 0.1622], ["As", "2a", 0, 0.8903, 0.8082]], "relaxed_in": "r²SCAN", "starting_structure": "a calculated one from the Open Quantum Materials Database", "slab": {"atoms": 18, "thickness_A": 19.4, "surface_cell": {"a": 3.11, "b": 5.71, "gamma": 90.0}}}, "ground_state": {"method": "r²SCAN", "program": "dft", "energy_above_hull_meV_per_atom": 27, "magnetic_order": "none"}, "notes_on_the_results": {"notes": ["The face has states of its own at the Fermi level. Moments or a larger reconstruction could open a gap and lower the energy.", "The band edges in HSE06 rest on its gap for the crystal, of 0.64 eV. In our tests on eight semiconductors of Ru or Ir, HSE06's gaps were 0.3 eV wider than measured on average, and r²SCAN's were the nearer in six.", "HSE06 was run on a mesh that is coarse for a slab with no gap, so its band edges are less sure.", "Another cut of this face gives 1.27 J/m².", "The remaining notes are on the crystal's structure and ground state.", "In r²SCAN, a gap as narrow as this crystal's is often half the real one, or less."]}, "run_times": {"this_property": ["The learned potential PET-OMat, first guess at the structure, which DFT may not use (6 atoms): 10 s on 4 vCPUs (Intel Xeon).", "The learned potential PET-OMat, screening and relaxations of candidate slabs, 4 runs (at most 128 atoms): from 20 s (1 face) to 2.3 min (14 faces) on 16 vCPUs (Intel Xeon), summing to 4.0 min.", "r²SCAN relaxation in a fixed cell, 2 runs (12 atoms, 32 k-points, cell with vacuum): 37 s (5 steps) and 42 s (7 steps) on 4 vCPUs (Intel Xeon).", "r²SCAN relaxation in a fixed cell, 15 runs (cell with vacuum): from 19 s (18 atoms, 32 k-points, 6 steps) to 8.4 min (72 atoms, 36 k-points, 7 steps) on 16 vCPUs (Intel Xeon), summing to 36 min.", "r²SCAN single point, 22 runs: from 20 s (6 atoms, 1,890 k-points) to 9.6 min (84 atoms, 45 k-points, cell with vacuum) on 16 vCPUs, summing to 50 min.", "r²SCAN single point, 8 runs: from 15 s (12 atoms, 18 k-points, cell with vacuum) to 60 s (24 atoms, 21 k-points, cell with vacuum) on 4 vCPUs (Intel Xeon), summing to 4.0 min.", "r²SCAN single point with band energies, 3 runs (cell with vacuum): from 33 s (18 atoms, 45 k-points, bands at 37 k-points) to 4.3 min (42 atoms, 90 k-points, bands at 22 k-points) on 16 vCPUs (Intel Xeon), summing to 5.8 min.", "r²SCAN single point with band energies, 2 runs (6 atoms, bands at 1 k-point): 15 s (180 k-points) and 16 s (225 k-points) on 4 vCPUs (Intel Xeon).", "HSE06 single point with band energies, 2 runs (6 atoms, 180 k-points): 27 s (bands at 6 k-points) and 53 s (bands at 13 k-points) on 16 vCPUs (Intel Xeon).", "HSE06 single point, 6 runs (cell with vacuum): from 37 s (12 atoms, 18 k-points) to 20 min (60 atoms, 8 k-points) on 16 vCPUs, summing to 33 min.", "Together these used 35 vCPU-hours.", "These runs were for 6 cuts of its faces together."]}}